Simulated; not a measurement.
{"formula": "ZnBeTe2", "space_group": "Cm", "property": "large polarons", "method": {"name": "r²SCAN+rVV10, by Fröhlich's model and Feynman's solution of it, from the band masses, the Born charges and the vibrations at Γ, with the response to a field in r²SCAN", "program": "dft", "known_error": "In our tests on six simple semiconductors and halides, the electrons' coupling lay within 20% of the value that follows from measurements in five (listed by Devreese, arXiv:cond-mat/0004497) and was half of it in CuCl (whose measured phonon we took from memory), and holes, edges of d or f bands and compounds of Pb, Bi or Po weren't tested."}, "notes": ["Spin–orbit coupling is left out. Where an edge is made of the levels of Te, other than s levels, it can change that carrier's mass severalfold, and the other values change with the mass.", "Masses are in electron masses, at the polar phonons' energy from each band edge, and α is the Fröhlich coupling. The model leaves out short-range forces, which can trap a carrier whatever its α.", "Here k is in the reciprocal vectors of the cell that is given.", "The remaining notes are on the crystal's structure and ground state.", "The gap in r²SCAN+rVV10 is typically 20 to 30% too narrow, by our tests.", "With spin–orbit coupling a gap in r²SCAN+rVV10 is usually too narrow, so it needn't be nearer the real one than the gap without."], "structure": {"cell": {"a": 15.374, "b": 4.125, "c": 7.168, "beta": 117.48}, "sites": [["Zn", "2a", 0, 0, 0], ["Zn", "2a", 0.2434, 0, 0.9112], ["Be", "2a", 0.4943, 0, 0.4907], ["Be", "2a", 0.7498, 0, 0.418], ["Te", "2a", 0.0524, 0, 0.7021], ["Te", "2a", 0.3114, 0, 0.3216], ["Te", "2a", 0.568, 0, 0.2485], ["Te", "2a", 0.8093, 0, 0.7967]], "relaxed_in": "r²SCAN+rVV10", "starting_structure": "a calculated one from the Alexandria database"}, "values": {"electron_frohlich_coupling": 0.389, "electron_polaron_binding_meV": 13, "electron_polaron_mass_m_e": 0.42, "hole_frohlich_coupling": 0.412, "hole_polaron_binding_meV": 14, "hole_polaron_mass_m_e": 0.51, "mean_longitudinal_polar_phonon_meV": 34}, "ground_state": {"method": "r²SCAN+rVV10", "program": "dft", "energy_above_hull_meV_per_atom": 27, "magnetic_order": "none"}, "notes_on_the_results": {"notes": ["ε∞ is 7.27 and ε₀ is 9.12, and 1/ε∞ − 1/ε₀, as a mean over directions, is 0.0279. The longitudinal polar modes that screen most lie between 23 and 59 meV.", "Electrons, at a point near k = (0.66, 0.49, −0.5): the conductivity mass is 0.39, and α uses ⟨√m⟩² = 0.45. Summed over the polar modes, α is 0.39, and with a mean phonon of 34 meV the length √(ħ/2mω) is 15.6 Å. The polaron is bound by 13.5 meV, and its mass is 0.42. With the band's anisotropy, the coupling adds to the polaron's mass, to first order, as α = 0.48 would in a round band. By direction and band, the masses run from about 0.18 to 1.4 or more, so one mass stands for them only roughly. Another valley at a point near k = (0.27, 0, −0.04), 0.08 eV further from the gap, is left out.", "Holes, at Γ: the conductivity mass is 0.47, and α uses ⟨√m⟩² = 0.52. Summed over the polar modes, α is 0.41, and with a mean phonon of 34 meV the length √(ħ/2mω) is 14.7 Å. The polaron is bound by 14.3 meV, and its mass is 0.51. With the band's anisotropy, the coupling adds to the polaron's mass, to first order, as α = 0.54 would in a round band. By direction and band, the masses run from about 0.14 to 1.1 or more, so one mass stands for them only roughly.", "Each band within 0.12 eV of an edge is calculated out to 0.4 Å⁻¹ from it, and interpolated smoothly between the calculated directions. The conductivity mass is from the carriers' mean squared speed in those bands, by Boltzmann's weights. Their kT is set to two fifths of the phonons' energy, so that a parabolic band's current would be carried at that energy.", "For the coupling and the range of masses, a band is taken as a parabola in each direction, which understates α and the polaron's mass where it flattens further out. Where it doesn't reach the phonons' energy, the parabola is fitted where it comes nearest to that, and is rough. In the coupling, a split-off band counts by its Boltzmann factor at 300 K, or is left out if it's over 0.04 eV away and flat in some direction. A polaron's mass is the conductivity mass times the factor that Feynman's whole solution gives for the ellipsoid that best fits its band."]}, "run_times": {"this_property": ["r²SCAN+rVV10 finite-difference Γ-point phonons with their ground state (8 atoms, 80 k-points): 50 s on 16 vCPUs (AMD EPYC).", "r²SCAN DFPT permittivity and Born charges with their ground state (8 atoms, 80 k-points, further k-points of its own for the field's response): 51 s on 16 vCPUs (Intel Xeon).", "r²SCAN+rVV10 single point with band energies, 2 runs (8 atoms, 48 k-points): 14 s (bands at 105 k-points) and 23 s (bands at 393 k-points) on 16 vCPUs (Intel Xeon).", "r²SCAN+rVV10 single point with band energies, 3 runs (8 atoms, 48 k-points): from 11 s (bands at 1 k-point) to 13 s (bands at 11 k-points) on 4 vCPUs (Intel Xeon), summing to 35 s.", "r²SCAN+rVV10 single point with band energies (8 atoms, 48 k-points, bands at 11 k-points): 10 s on 4 vCPUs (Intel Xeon).", "Together these used 40 vCPU-minutes."]}}